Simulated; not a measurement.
{"formula": "V2Ni3Ga", "space_group": "Cmmm", "property": "optical response and colour of a metal", "method": {"name": "r²SCAN", "program": "dft", "known_error": "In our tests on 21 metals, its reflectance near 633 nm missed the measured one by 4 percentage points in the median, but by 19 to 28 in copper, TiN and AuAl₂, and in an earlier test by 38 in VN."}, "notes": ["The spectrum is that of independent particles, without local fields or spin–orbit coupling. The free electrons' damping isn't calculated, but taken as 0.1 eV. The transitions between bands are smeared by 0.1 eV, and their lifetimes, which would smooth peaks and dips, are left out.", "A reflectance is a flat surface's at normal incidence, and the colour is that of its mirror reflection in daylight. They and ε are means over polarisations. The film is free-standing and has that mean ε, and the sunlight is AM1.5G. The sphere is far smaller than the wavelength, and a value for a range is a mean over photon energy. The dip is the lowest clear local minimum from 390 to 750 nm, and its place is only rough.", "These are the figures of the magnetic order that is given, and can change much with that order. The plasma energy and colour can be far off if the moments are false.", "The lowest plasmon is taken as the first energy at which ε₁ rises through zero with an ε₂ under 2, or under 5 if that zero is sharp. The strongest peak of energy loss can lie far higher. Over 8 eV ε₁ often grazes zero, so the plasmon can be many eV wide, and another zero could have counted. Its energy hasn't been tested against measurement.", "The remaining notes are on the crystal's structure and ground state.", "r²SCAN can give a metal moments that are too large, or that the real one lacks, and can choose the wrong order."], "values": {"unscreened_plasma_energy_of_free_electrons_eV": 3.87, "least_unscreened_plasma_energy_over_polarisations_eV": 2.8, "polarisation_of_plasmon_and_onset": "along c", "lowest_plasmon_eV": 15.88, "interband_onset_eV": null, "reflectance_percent": {"450 nm": 56, "550 nm": 56, "633 nm": 54, "650 nm": 54}, "permittivity_at_633_nm": {"ε1": 7.3, "ε2": 26}, "dip_in_reflectance": {"wavelength_nm": 630, "reflectance_percent": 54}, "interband_ε2": {"0.5 eV": 42, "0.75 eV": 39, "1 eV": 36, "1.25 eV": 29, "1.5 eV": 27, "2 eV": 26, "3 eV": 21, "5 eV": 7.5}, "colour_CIELAB": {"L*": 79, "a*": -1, "b*": 0, "C*": 1}, "sunlight_absorbed_by_an_opaque_piece_percent": 42, "daylight_through_a_10_nm_film_percent": 16, "width_of_hyperbolic_range_eV": 0.0, "absorption_of_a_small_sphere_in_water_um2_per_um3": {"400 to 700 nm": 10, "700 to 1350 nm": 4.5}, "mean_interband_ε2_from_800_to_2500_nm": 34}, "structure": {"cell": {"a": 3.811, "b": 11.184, "c": 3.409}, "sites": [["V", "4i", 0, 0.3305, 0], ["Ni", "2c", 0.5, 0, 0.5], ["Ni", "4j", 0, 0.1678, 0.5], ["Ga", "2a", 0, 0, 0]], "relaxed_in": "r²SCAN", "starting_structure": "a calculated one from the Alexandria database"}, "ground_state": {"method": "r²SCAN", "program": "dft", "energy_above_hull_meV_per_atom": 69, "magnetic_order": "ferromagnetic"}, "notes_on_the_results": {"notes": ["The free electrons' plasma energy is 3.87 eV (3.2 along a, 2.8 along b and 5.2 along c). The plasmon is given for light polarised along c, where the crystal conducts best. That polarisation's ε₁ first rises through zero at 1.55 eV, but with an ε₂ of 21 that is too damped to count as a plasmon. The lowest zero that is sharp, or has little loss, is the plasmon at 15.88 eV.", "For light polarised along c, the ε₂ of the transitions between bands is already over 1 at 0.3 eV, the lowest energy that is looked at, so no onset is given. A clear window, in which it stays under 1 just above the plasmon, is looked for only where the plasmon lies under 5 eV.", "At 633 nm, depending on the polarisation, it reflects 56% along a, 56% along b and 50% along c, a contrast of 7 points by the unrounded values.", "The absorption of a small sphere of it in water has no strong, clear peak between 0.5 and 5 eV, but rises to 69 μm² per μm³ by 5 eV. The sphere's plasmon needs ε₁ near −3.5 and a small ε₂.", "From 0.37 eV to 1.54 eV, ε₁ is negative for one polarisation and positive for another, and that is the widest of several such stretches. But to count as hyperbolic it has to be larger in size than ε₂ in both, and no such range is 0.05 eV wide. Within that stretch it comes nearest at 0.77 eV, where ε is 17 + 37i along a, 20 + 55i along b and −24 + 34i along c."]}, "run_times": {"this_property": ["r²SCAN single point with independent-particle optics (6 atoms, 1,536 k-points, 99 bands, k·p interpolation between the k-points, spin-polarised): 98 s on 16 vCPUs (AMD EPYC)."]}}